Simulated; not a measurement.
{"formula": "Y4Ir7Ge6", "space_group": "Im-3m", "property": "plasma frequency and Fermi velocity", "method": {"name": "r²SCAN", "program": "The DFT code and BoltzTraP2 26.3.1", "known_error": "In our tests on 28 metals, its plasma frequencies missed the measured ones by 13% in the median and were mostly too high, most of all in the magnets Fe and FeSn, at 1.7 and 2.6 times the measured."}, "notes": ["BoltzTraP2 interpolated the bands from 35 irreducible k-points. The sums over the Fermi surface are at 300 K, without spin–orbit coupling. The plasma frequency is Drude's, unscreened. All electrons are taken to have one mean free path λ, which isn't calculated. Correlations that make electrons heavier are left out."], "values": {"plasma_frequency_eV": 2.51, "rms_fermi_velocity_1e5_m_per_s": 3.71, "resistivity_times_mean_free_path_1e-16_ohm_m2": 31.2}, "structure": {"cell": {"a": 8.36}, "sites": [["Y", "8c", 0.25, 0.25, 0.25], ["Ir", "2a", 0, 0, 0], ["Ir", "12d", 0.25, 0, 0.5], ["Ge", "12e", 0.32, 0, 0]], "relaxed_in": "r²SCAN", "starting_structure": "a calculated one from the Open Quantum Materials Database"}, "ground_state": {"method": "r²SCAN", "program": "dft", "energy_above_hull_meV_per_atom": 0, "magnetic_order": "none"}, "run_times": {"this_property": ["r²SCAN single point with band energies (17 atoms, 6×6×6 k-mesh, bands at 20 k-points): 16 s on 4 vCPUs (AMD EPYC).", "r²SCAN single point with band energies, 2 runs (17 atoms, 6×6×6 k-mesh): 8 s (bands at 35 k-points) and 24 s (bands at 320 k-points) on 16 vCPUs (AMD EPYC).", "BoltzTraP2, band interpolation and Boltzmann transport, 2 runs (17 atoms, 6 bands): 2 s (20 irreducible k-points) and 2 s (35 irreducible k-points) on 4 vCPUs (AMD EPYC).", "Together these used 9.9 vCPU-minutes."]}}